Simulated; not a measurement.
{"formula": "MgS", "space_group": "R3m", "property": "relaxed structure and formation energy", "method": {"name": "r²SCAN", "program": "dft", "known_error": "On compounds other than oxides and halides in our tests, it missed measured formation enthalpies by 0.06 eV per atom and volumes by 1.6% on average. Its competing phases and elements may have used any of our builds. Put on one zero, their energies agreed within 0.13 meV per atom in nine of ten, but about one magnetic run in fifty ended in another state."}, "notes": ["A learned potential took the relaxation's first steps, and DFT finished it. No distortion of lower symmetry was looked for, except any that an order of spins or orbitals brings, so the crystal may be unstable against one.", "The hull is built from a list of measured and predicted phases of these elements, in the same method. Most of those were relaxed by a learned potential and then loosely by DFT, which in a few left the potential's cell as it was.", "A label such as Mg1 counts that element's sites, in the structure's order.", "The formation energy is relative to hcp Mg and orthorhombic S₈.", "The gap in r²SCAN is typically 20 to 30% too narrow, by our tests."], "structure": {"cell": {"a": 4.015, "c": 39.012}, "sites": [["Mg", "3a", 0, 0, 0], ["Mg", "3a", 0, 0, 0.1662], ["Mg", "3a", 0, 0, 0.4164], ["Mg", "3a", 0, 0, 0.5831], ["S", "3a", 0, 0, 0.1033], ["S", "3a", 0, 0, 0.3536], ["S", "3a", 0, 0, 0.5201], ["S", "3a", 0, 0, 0.937]], "relaxed_in": "r²SCAN", "before_relaxation": {"source": "a calculated one from the Alexandria database", "space_group": "R3m", "cell": {"a": 4.041, "c": 39.196}, "sites": [["Mg", "3a", 0, 0, 0], ["Mg", "3a", 0, 0, 0.1662], ["Mg", "3a", 0, 0, 0.4164], ["Mg", "3a", 0, 0, 0.5831], ["S", "3a", 0, 0, 0.1032], ["S", "3a", 0, 0, 0.3535], ["S", "3a", 0, 0, 0.52], ["S", "3a", 0, 0, 0.9369]]}}, "values": {"formation_energy_eV_per_atom": -1.65, "energy_above_hull_meV_per_atom": 27, "cohesive_energy_eV_per_atom": 3.98, "band_gap_eV": 4.14, "gap_is_direct": true, "least_direct_gap_eV": 4.14, "density_g_per_cm3": 2.06, "volume_Å3_per_atom": 22.69, "magnetic_order": "none", "dimensions_of_bonding": 3, "is_polar": true, "nearest_neighbours_Å": {"Mg–S": 2.45}, "neighbours": {"Mg1, Mg2, Mg3 and Mg4": "4 S at 2.45 to 2.46 Å [MgS₄ tetrahedron]", "S1, S2, S3 and S4": "4 Mg at 2.45 to 2.46 Å"}, "shortest_distances_of_other_pairs_Å": {"Mg–Mg": 3.98}, "lowest_mixture_of_other_formulas": [{"formula": "MgS2", "space_group": "Pa-3", "share_of_atoms": 0.75, "formation_energy_eV_per_atom": -1.113, "structure_is_by_analogy": true}, {"formula": "Mg", "share_of_atoms": 0.25}], "energy_above_that_mixture_meV_per_atom": -815}, "measured": ["Measured on MgS (Fm-3m): cohesive energy 4.04 eV per atom (with the zero-point energy taken out).", "Measured on MgS (Fm-3m): cohesive energy 739 kJ/mol (heats of formation).", "Measured on MgS (Fm-3m): cohesive energy 4 eV per atom (from formation heats).", "Measured on MgS (NaCl type, Fm-3m): density 2.66 g/cm³.", "Measured on MgS (cubic, Fm-3m): density 2.68 g/cm³ (theoretical density).", "Measured on MgS (cubic, Fm-3m): density 2.68 g/cm³ (298 K).", "Measured on MgS (Fm-3m): formation enthalpy -346 kJ/mol (298.15 K).", "Measured on MgS (niningerite, Fm-3m): formation enthalpy -348 kJ/mol (298.15 K).", "Measured on MgS (Fm-3m): formation enthalpy -84.39 kcal/mol (298 K).", "Measured on MgS (Fm-3m): volume 17.61 Å³/atom (diffraction)."], "notes_on_the_results": {"notes": ["Through its 4 S, each Mg shares corners with 12 Mg (Mg–S–Mg 109 to 110°).", "The crystal lies 27 meV per atom above another structure of this formula, a measured one (COD 9008672) in space group Fm-3m. That structure has a formation energy of −1.677 eV per atom and 17.7 Å³ per atom, and is listed with 2 atoms in its primitive cell. On its own mesh of k-points, that structure's gap is 3.5 eV in r²SCAN.", "No moments survive from a start with parallel spins.", "The band gap is direct, at Γ."]}, "run_times": {"relaxation_and_ground_state": ["The learned potential PET-MAD, first guess at the structure, which DFT may not use (8 atoms): 13 s on 4 vCPUs (AMD EPYC).", "r²SCAN single point, 2 runs (8 atoms): 7 s (256 k-points) and 8 s (64 k-points, spin-polarised) on 4 vCPUs (AMD EPYC).", "r²SCAN relaxation (8 atoms, 64 k-points, 4 steps): 8 s on 4 vCPUs (AMD EPYC).", "r²SCAN single point with band energies, 3 runs (8 atoms, 64 k-points): from 6 s (bands at 8 k-points) to 9 s (bands at 48 k-points) on 4 vCPUs (AMD EPYC), summing to 22 s.", "Together these used 3.9 vCPU-minutes."]}}